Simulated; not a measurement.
{"formula": "K2Tl2Te2S", "space_group": "C2/m", "property": "optical response and colour of a metal", "method": {"name": "r²SCAN+rVV10", "program": "dft", "known_error": "In our tests on 21 metals, its reflectance near 633 nm missed the measured one by 4 percentage points in the median, but by 19 to 28 in copper, TiN and AuAl₂, and in an earlier test by 38 in VN."}, "notes": ["The spectrum is that of independent particles, without local fields or spin–orbit coupling. The free electrons' damping isn't calculated, but taken as 0.1 eV. The transitions between bands are smeared by 0.1 eV, and their lifetimes, which would smooth peaks and dips, are left out.", "A reflectance is a flat surface's at normal incidence, and the colour is that of its mirror reflection in daylight. They and ε are means over polarisations. The film is free-standing and has that mean ε, and the sunlight is AM1.5G. The sphere is far smaller than the wavelength, and a value for a range is a mean over photon energy. The dip is the lowest clear local minimum from 390 to 750 nm, and its place is only rough."], "caution": "The crystal's structure or ground state is in some doubt; see the notes after the results.", "structure": {"cell": {"a": 15.504, "b": 4.567, "c": 8.312, "beta": 121.44}, "sites": [["K", "4i", 0.464, 0, 0.2222], ["Tl", "4i", 0.1921, 0, 0.2754], ["Te", "4i", 0.1594, 0, 0.6256], ["S", "2a", 0, 0, 0]], "relaxed_in": "r²SCAN+rVV10", "starting_structure": "a calculated one from the Alexandria database"}, "values": {"unscreened_plasma_energy_of_free_electrons_eV": null, "polarisation_of_plasmon_and_onset": "none, as they are those of the mean ε", "lowest_plasmon_eV": null, "interband_onset_eV": null, "reflectance_percent": {"450 nm": 25, "550 nm": 33, "633 nm": 49, "650 nm": 49}, "permittivity_at_633_nm": {"ε1": 4.7, "ε2": 3.3}, "dip_in_reflectance": {"wavelength_nm": 510, "reflectance_percent": 22}, "interband_ε2": {"0.5 eV": 13, "0.75 eV": 13, "1 eV": 18, "1.25 eV": 12, "1.5 eV": 7.0, "2 eV": 3.7, "3 eV": 5.6, "5 eV": 7.7}, "colour_CIELAB": {"L*": 65, "a*": 16, "b*": 14, "C*": 21}, "sunlight_absorbed_by_an_opaque_piece_percent": 63, "daylight_through_a_10_nm_film_percent": 65, "width_of_hyperbolic_range_eV": 0.75, "absorption_of_a_small_sphere_in_water_um2_per_um3": {"400 to 700 nm": 21, "700 to 1350 nm": 2.5}, "mean_interband_ε2_from_800_to_2500_nm": 13}, "ground_state": {"method": "r²SCAN+rVV10", "program": "dft", "energy_above_hull_meV_per_atom": 62, "magnetic_order": "none"}, "notes_on_the_results": {"notes": ["In this method it is a semimetal, whose few free carriers depend on how the Fermi level is smeared. Their plasma energy comes out about 0.9 eV (1.5 nearly perpendicular to the bc plane, 0.5 along b and 0.2 at 9° from c), which is too rough to count as a value, and the plasmon gets none either.", "Up to 8 eV, the mean ε₂ of the transitions between bands has local peaks of 19 at 1.0 eV, 5.8 at 2.8 eV and 8.5 at 4.5 eV. It is already over 1 at 0.3 eV, the lowest energy that is looked at, so no onset is given.", "At 633 nm, by axis, ε is −5.3 + 0.98i at 55° from a, 8.0 + 1.1i at 24° from c and 11 + 8.0i along b. Depending on the polarisation, the reflectance runs from 23 to 88%, a contrast of 65 points.", "Between 0.5 and 5 eV, a small sphere of it in water absorbs with its most prominent peak at 2.05 eV, where its cross-section for each volume is 66 μm² per μm³ and ε is −3.6 + 1.2i for the polarisation that absorbs most. The sphere's plasmon needs ε₁ near −3.5 and a small ε₂.", "From 1.48 eV to 2.23 eV the crystal is hyperbolic: ε₁ is negative for one polarisation and positive for another, and in both larger in size than ε₂. The loss matters least at 1.87 eV, where ε is −7.8 + 0.90i at 54° from a and 7.5 + 0.91i at 23° from c. Its lower end is set by the negative ε₁, and just beyond it ε is −19 + 19i at 48° from a. Its upper end is set by the negative ε₁, and just beyond it ε is −1.2 + 1.2i at 57° from a.", "The remaining notes are on the crystal's structure and ground state.", "The ground state's bands, in r²SCAN+rVV10, touch or overlap only slightly, and that functional can close a real gap."]}, "run_times": {"this_property": ["r²SCAN+rVV10 single point with independent-particle optics (7 atoms, 135 k-points, 108 bands, k·p interpolation between the k-points): 68 s on 4 vCPUs (Intel Xeon)."]}}